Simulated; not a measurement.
{"formula": "ZrVO4", "space_group": "P2_1/c", "property": "relaxed structure and formation energy", "method": {"name": "r²SCAN+U (U = 1 eV on V)", "program": "dft", "known_error": "On oxides and halides with a U in our tests, it missed measured formation enthalpies by 0.03 eV per atom and volumes by 1% on average. Its competing phases and elements may have used any of our builds. Put on one zero, their energies agreed within 0.13 meV per atom in nine of ten, but about one magnetic run in fifty ended in another state."}, "notes": ["A learned potential took the relaxation's first steps, and DFT finished it. No distortion of lower symmetry was looked for, except any that an order of spins or orbitals brings, so the crystal may be unstable against one.", "The hull is built from a list of measured and predicted phases of these elements, in the same method. Most of those were relaxed by a learned potential and then loosely by DFT, which in a few left the potential's cell as it was.", "The energies of the metals with a U, and of O₂, F₂ and Cl₂, each have a shift that is fitted to measured formation enthalpies.", "A label such as O1 counts that element's sites, in the structure's order.", "The formation energy is relative to ω-Zr (not its usual form), V's fitted energy and O₂'s fitted energy.", "Its gap is called direct or indirect in the zone of the magnetic cell, which is twice as large as the crystal's primitive cell and folds its bands.", "In our tests on six oxides and oxyhalides of Ti or V with one d electron, the gap in r²SCAN with a U was 0.1 to 0.7 eV too narrow in three, but about 0.8 too wide in the three whose measured gaps are only 0.1 to 0.2 eV.", "r²SCAN+U can choose the wrong magnetic order, or give one to a crystal that really has none.", "A U can give moments to a compound with one d electron that really has none, as it does the metal SrVO₃, and VO₂, whose ions really pair."], "caution": "Some of these results are doubtful; see the notes after them.", "values": {"formation_energy_eV_per_atom": -3.061, "energy_above_hull_meV_per_atom": 92, "band_gap_eV": 0.84, "gap_is_direct": false, "least_direct_gap_eV": 0.94, "density_g_per_cm3": 5.05, "volume_Å3_per_atom": 11.29, "magnetic_order": "antiferromagnetic", "kind_of_order_is_decided_in_this_method": true, "net_moment_μB_per_formula_unit": 0.0, "dimensions_of_bonding": 3, "is_polar": false, "nearest_neighbours_Å": {"V–O": 1.9, "Zr–O": 2.05}, "neighbours": {"Zr": "6 O (2 at 2.05, 2 at 2.07 and 2 at 2.16 Å) [ZrO₆ octahedron, angles 77 to 103°]", "V": "6 O (2 at 1.90, 2 at 1.93 and 2 at 2.03 Å) [VO₆ octahedron, angles 83 to 97°]", "O1": "1 V at 1.93 Å and 2 Zr at 2.05 and 2.07 Å", "O2": "2 V at 1.90 and 2.03 Å and 1 Zr at 2.16 Å"}, "shortest_distances_of_other_pairs_Å": {"Zr–V": 3.13, "Zr–Zr": 3.65, "V–V": 3.65}, "lowest_mixture_of_other_formulas": [{"formula": "ZrO2", "space_group": "P2_1/c", "share_of_atoms": 0.5, "formation_energy_eV_per_atom": -3.841, "structure_is_from": "the Materials Project"}, {"formula": "VO2", "space_group": "P2_1/c", "share_of_atoms": 0.5, "formation_energy_eV_per_atom": -2.465, "structure_is_from": "our own calculations"}], "energy_above_that_mixture_meV_per_atom": 92}, "structure": {"cell": {"a": 5.568, "b": 4.684, "c": 5.591, "beta": 111.69}, "sites": [["Zr", "2a", 0, 0, 0], ["V", "2d", 0.5, 0, 0.5], ["O", "4e", 0.1617, 0.1743, 0.3641], ["O", "4e", 0.3677, 0.7141, 0.66]], "relaxed_in": "r²SCAN+U (U = 1 eV on V)", "before_relaxation": {"source": "a calculated one from the Alexandria database", "space_group": "P2_1/c", "cell": {"a": 5.652, "b": 4.754, "c": 5.672, "beta": 111.89}, "sites": [["Zr", "2a", 0, 0, 0], ["V", "2d", 0.5, 0, 0.5], ["O", "4e", 0.1622, 0.1756, 0.3634], ["O", "4e", 0.3657, 0.7127, 0.6597]]}}, "notes_on_the_results": {"notes": ["Through its 6 O, Zr shares edges with 2 V, and corners with 4 Zr (Zr–O–Zr 125°) and 4 V. Through its 6 O, V shares edges with 2 Zr, and corners with 4 Zr and 4 V (V–O–V 136°).", "Another structure of this formula, one from Alexandria in space group P2/c, lies 86 meV per atom below the crystal. That structure has a formation energy of −3.147 eV per atom and 10.4 Å³ per atom, and is listed with 12 atoms in its primitive cell. On its own mesh of k-points, that structure's gap is 0.8 eV in r²SCAN+U (a full calculation may find another magnetic order, and a gap that differs by about 1 eV).", "Occupations of the d shells' natural orbitals, out of 1 for each spin, with U = 1 eV on V: V, majority 0.98, 0.37, 0.29, 0.23, 0.21 and minority 0.31, 0.28, 0.18, 0.16, 0.10.", "The electrons with a U may settle in several states, and this is the lowest that a search found in this cell."]}, "run_times": {"relaxation_and_ground_state": ["The learned potential PET-OMat, first guess at the structure, which DFT may not use (12 atoms): 7 s on 4 vCPUs (Intel Xeon).", "r²SCAN+U single point, 12 runs: from 8 s (12 atoms, 150 k-points, light settings) to 18 s (12 atoms, 144 k-points, spin-polarised, light settings) on 4 vCPUs (AMD EPYC), summing to 3.0 min.", "r²SCAN+U single point, 13 runs (spin-polarised): from 9 s (12 atoms, 192 k-points, light settings) to 34 s (48 atoms, 48 k-points, light settings) on 16 vCPUs (AMD EPYC), summing to 3.8 min.", "r²SCAN+U search for the lowest filling of the orbitals, 2 runs (spin-polarised, light settings): 10 s (24 atoms, 8 k-points) and 46 s (12 atoms, 3×3×3 k-mesh) on 4 vCPUs (AMD EPYC).", "r²SCAN+U relaxation (12 atoms, 150 k-points, spin-polarised, 6 steps): 18 s on 16 vCPUs (AMD EPYC).", "r²SCAN+U single point with band energies, 2 runs (24 atoms, 128 k-points, spin-polarised): 24 s (bands at 41 k-points) and 34 s (bands at 154 k-points) on 16 vCPUs (AMD EPYC).", "Together these used 97 vCPU-minutes."]}}